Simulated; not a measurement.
{"formula": "Tl2Zn3RhF12", "space_group": "C2/m", "property": "electric field gradients and quadrupole couplings", "method": {"name": "r²SCAN", "program": "dft", "known_error": "In our tests on 74 crystals, none a known magnet or with a U, 83 quadrupole couplings lay typically 10% from the measured ones, but small ones can be far off, and in four salts with nearly degenerate d orbitals Fe's Mössbauer splittings were mostly 1.6 to 3 times too large."}, "notes": ["The gradients are for atoms at rest. Vzz is the tensor's principal value of largest size. A coupling is the size of eQVzz/h, for the isotope's tabulated quadrupole moment Q (Stone, IAEA, INDC(NDS)-0833, 2021). A site's number counts its element's sites in the structure's order.", "Spin–orbit coupling is left out, which can move the gradients at and beside Tl. In our tests it moved some heavy elements' by next to nothing, and Bi's in Bi₂Se₃ by over half.", "We haven't compared a gradient at Tl with measurement, so the known error doesn't cover it.", "The gradients are those of the magnetic state, whose order, uneven filling of the orbitals or slight distortion can give a site a gradient or an asymmetry that the structure's symmetry forbids. Where it makes a site's atoms differ, the largest is given. An NQR line leaves out the hyperfine field of that order, which would split it.", "The remaining notes are on the crystal's structure and ground state.", "The magnetic orders were compared without spin–orbit coupling, which is strong on Rh, and can change which is lowest.", "r²SCAN can choose the wrong magnetic order, or give one to a crystal that really has none."], "caution": "The crystal's structure or ground state is in some doubt; see the notes after the results.", "values": {"sites": {"Tl": {"Vzz_1e21_V_per_m2": 8.92, "asymmetry": 0.04}, "Zn1": {"Vzz_1e21_V_per_m2": 5.85, "asymmetry": 0.17, "Vzz_axis": "towards a neighbouring F", "isotope": "67Zn", "quadrupole_coupling_size_MHz": 17.3, "highest_NQR_line_MHz": 5.15}, "Zn2": {"Vzz_1e21_V_per_m2": 8.06, "asymmetry": 0.25, "Vzz_axis": "towards a neighbouring F", "isotope": "67Zn", "quadrupole_coupling_size_MHz": 23.8, "highest_NQR_line_MHz": 7.05}, "Rh": {"Vzz_1e21_V_per_m2": -25.5, "asymmetry": 0.18}, "F1": {"Vzz_1e21_V_per_m2": 17.9, "asymmetry": 0.27}, "F2": {"Vzz_1e21_V_per_m2": 7.49, "asymmetry": 0.34}, "F3": {"Vzz_1e21_V_per_m2": 16.2, "asymmetry": 0.33}, "F4": {"Vzz_1e21_V_per_m2": 7.56, "asymmetry": 0.79}}}, "structure": {"cell": {"a": 12.601, "b": 7.316, "c": 7.549, "beta": 124.15}, "sites": [["Tl", "4i", 0.3636, 0, 0.7158], ["Zn", "2a", 0, 0, 0], ["Zn", "4e", 0.25, 0.25, 0], ["Rh", "2c", 0, 0, 0.5], ["F", "4i", 0.07, 0, 0.3262], ["F", "4i", 0.3194, 0, 0.0459], ["F", "8j", 0.1228, 0.1849, 0.6673], ["F", "8j", 0.1262, 0.196, 0.0727]], "relaxed_in": "r²SCAN", "starting_structure": "a calculated one from the Alexandria database"}, "ground_state": {"method": "r²SCAN", "program": "dft", "energy_above_hull_meV_per_atom": 51, "magnetic_order": "ferromagnetic", "kind_of_order_is_decided_in_this_method": false}, "notes_on_the_results": {"notes": ["The remaining notes are on the crystal's structure and ground state.", "The crystal's relaxation moved far from the starting structure.", "The crystal's relaxation began in space group R-3m with 18 atoms in the primitive cell, and didn't keep that symmetry.", "The magnetic order is undecided, since the lowest states are too close to rank with confidence.", "Without a U, the gap in r²SCAN of a compound with moments on an open d shell can be several times too narrow."]}, "run_times": {"this_property": ["r²SCAN single point with electric field gradients (18 atoms, 5×5×5 k-mesh, spin-polarised): 36 s on 16 vCPUs (Intel Xeon)."]}}